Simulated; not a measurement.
{"formula": "Hf3Cu2In3", "space_group": "P-62m", "property": "electric field gradients and quadrupole couplings", "method": {"name": "r²SCAN", "program": "dft", "known_error": "In our tests on 74 crystals, 83 quadrupole couplings of various elements lay typically 10% from the measured ones, and within 25% four times in five, though small ones can be far off."}, "notes": ["The gradients are for atoms at rest. Vzz is the tensor's principal value of largest size. A coupling is the size of eQVzz/h, for the isotope's tabulated quadrupole moment Q (Stone, IAEA, INDC(NDS)-0833, 2021).", "Spin–orbit coupling is left out, which can move the gradients at and beside Hf and In. In our tests it moved some heavy elements' by next to nothing, and Bi's in Bi₂Se₃ by over half."], "caution": "Some of these results are doubtful; see the notes after them.", "values": {"sites": {"Hf": {"Vzz_1e21_V_per_m2": 18.1, "asymmetry": 0.45, "isotope": "177Hf", "quadrupole_coupling_size_MHz": 1475, "highest_NQR_line_MHz": 309}, "Cu": {"Vzz_1e21_V_per_m2": -3.24, "asymmetry": 0.0, "Vzz_axis": "along c", "isotope": "63Cu", "quadrupole_coupling_size_MHz": 17.2, "highest_NQR_line_MHz": 8.62}, "In": {"Vzz_1e21_V_per_m2": -8.33, "asymmetry": 0.1, "isotope": "115In", "quadrupole_coupling_size_MHz": 156, "highest_NQR_line_MHz": 25.9}}}, "structure": {"cell": {"a": 7.337, "c": 3.272}, "sites": [["Hf", "3f", 0.4121, 0, 0], ["Cu", "2d", "1/3", "2/3", 0.5], ["In", "3g", 0.761, 0, 0.5]], "relaxed_in": "r²SCAN", "starting_structure": "a calculated one from the Alexandria database"}, "ground_state": {"method": "r²SCAN", "program": "dft", "energy_above_hull_meV_per_atom": 35, "magnetic_order": "none"}, "notes_on_the_results": {"notes": ["By Löwdin's projections, Cu's d orbitals hold 9.63 electrons, and dxy + dx²−y² − (dxz + dyz)/2 − dz² is −0.05, with z along the axis of Vzz. These counts move charge from anions to cations, so they compare only between sites with like neighbours, and to about 0.03 electron. A positive imbalance makes Vzz more positive, but uneven p orbitals, which aren't counted, often outweigh it.", "At Hf and In, a coarser mesh of k-points may change the gradient by up to a quarter, or by 0.04 × 10²¹ V/m² where it is small."]}, "run_times": {"this_property": ["r²SCAN single point with electric field gradients (8 atoms, 3,025 k-points): 27 s on 16 vCPUs (AMD EPYC).", "r²SCAN single point with electric field gradients (8 atoms, 1,539 k-points): 60 s on 4 vCPUs (AMD EPYC).", "r²SCAN single point (8 atoms, 735 k-points): 40 s on 4 vCPUs (AMD EPYC).", "Together these used 14 vCPU-minutes."]}}